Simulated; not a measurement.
{"formula": "Ca5AlTi3NbSi5O25", "space_group": "P-1", "property": "spin–orbit splittings at the band edges", "method": {"name": "r²SCAN with spin–orbit coupling", "program": "dft", "known_error": "In our tests on 11 semiconductors with no atom heavier than tellurium, r²SCAN's split-off energies were typically 5% under the measured ones (in Carrier and Wei, arXiv:cond-mat/0403409), while its gaps are usually too narrow, and its spin splittings have had only one test against measurement (Sakano et al., arXiv:1205.3005)."}, "notes": ["The bands, and so the gap, were made self-consistent with spin–orbit coupling, with no atom moved.", "The crystal has an inversion, which with time reversal keeps every level twofold, so no band's spins are split.", "But for a few atoms, the crystal's cell is nearly 5 copies of a smaller one. The smaller cell's bands and phonon branches are folded into this one's zone, so a gap may be direct, or a state or mode lie at Γ, only by that folding.", "Coordinates of k are in the reciprocal axes of the conventional cell.", "The remaining notes are on the crystal's structure and ground state.", "In a wide-gap oxide of Ti, V, Nb, Ta, Mo or W, the gap in r²SCAN is typically 0 to 15% below the measured edge of absorption, by our tests."], "structure": {"cell": {"a": 5.425, "b": 7.036, "c": 24.909, "alpha": 84.68, "beta": 86.02, "gamma": 76.28}, "sites": [["Ca", "2i", 0.0628, 0.3836, 0.1342], ["Ca", "2i", 0.1384, 0.0099, 0.2671], ["Ca", "2i", 0.2551, 0.8077, 0.5321], ["Ca", "2i", 0.3426, 0.3905, 0.6662], ["Ca", "2i", 0.4629, 0.1888, 0.9346], ["Al", "2i", 0.1978, 0.9003, 0.3993], ["Ti", "1a", 0, 0, 0], ["Ti", "1c", 0, 0.5, 0], ["Ti", "2i", 0.3984, 0.8029, 0.7994], ["Ti", "2i", 0.4007, 0.3007, 0.8009], ["Nb", "2i", 0.2026, 0.3979, 0.4003], ["Si", "2i", 0.0455, 0.8864, 0.136], ["Si", "2i", 0.1529, 0.5145, 0.2627], ["Si", "2i", 0.2525, 0.277, 0.5381], ["Si", "2i", 0.35, 0.9217, 0.6634], ["Si", "2i", 0.4461, 0.6879, 0.9359], ["O", "2i", 0.0329, 0.1542, 0.5385], ["O", "2i", 0.0415, 0.9399, 0.8226], ["O", "2i", 0.0783, 0.0658, 0.6488], ["O", "2i", 0.098, 0.2366, 0.9859], ["O", "2i", 0.0953, 0.4173, 0.3233], ["O", "2i", 0.1004, 0.9853, 0.0758], ["O", "2i", 0.1014, 0.1583, 0.413], ["O", "2i", 0.118, 0.3357, 0.7511], ["O", "2i", 0.1615, 0.4608, 0.577], ["O", "2i", 0.167, 0.2448, 0.8634], ["O", "2i", 0.2344, 0.5558, 0.937], ["O", "2i", 0.2411, 0.3379, 0.2225], ["O", "2i", 0.2816, 0.4602, 0.0497], ["O", "2i", 0.295, 0.6411, 0.3869], ["O", "2i", 0.3007, 0.8217, 0.7241], ["O", "2i", 0.3007, 0.565, 0.8135], ["O", "2i", 0.3042, 0.377, 0.477], ["O", "2i", 0.3173, 0.7365, 0.15], ["O", "2i", 0.3583, 0.8623, 0.9772], ["O", "2i", 0.3665, 0.6437, 0.263], ["O", "2i", 0.43, 0.9547, 0.3382], ["O", "2i", 0.4392, 0.7401, 0.6232], ["O", "2i", 0.4751, 0.8657, 0.4479], ["O", "2i", 0.5013, 0.0377, 0.7864], ["O", "2i", 0.4992, 0.7857, 0.8755]], "relaxed_in": "r²SCAN", "starting_structure": "a calculated one from the Materials Project"}, "values": {"r²SCAN_gap_without_the_coupling_eV": 3.44, "r²SCAN_gap_with_the_coupling_eV": 3.44, "valence_top_at": "near k = (0.13, 0.42, 0.5)", "conduction_bottom_at": "Γ", "valence_spin_splitting_meV": 0, "valence_spin_splitting_coefficient_α_eV_Å": 0, "conduction_spin_splitting_meV": 0, "conduction_spin_splitting_coefficient_α_eV_Å": 0}, "ground_state": {"method": "r²SCAN", "program": "dft", "energy_above_hull_meV_per_atom": 3, "magnetic_order": "none"}, "notes_on_the_results": {"notes": ["Without the coupling, neither edge is a threefold level that lies clear of the other bands, so no split-off energy is given."]}, "run_times": {"this_property": ["r²SCAN+SOC single point with band energies (80 atoms, 18 k-points, with a search for the band edges over many further k-points): 2.4 min on 16 vCPUs (Intel Xeon)."]}}